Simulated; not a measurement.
{"formula": "Fe(HF2)F2", "space_group": "C2/c", "property": "effective masses", "method": {"name": "r²SCAN+U+rVV10 without spin–orbit coupling or phonons, as the bare bands' conductivity masses, averaged over each edge's carriers at 300 K", "program": "The DFT code and BoltzTraP2 26.3.1"}, "notes": ["A carrier's mass is the harmonic mean over directions.", "The distance to the next band is the least at one k-point, among the states within 0.1 eV of the edge.", "The masses are averaged over magnetic domains.", "The moments are held in their order, which a real crystal may have lost at 300 K. Another order, even of nearly the same energy, can halve or double a heavy mass.", "Values are capped at 50 mₑ. A heavier mass is only rough, and the interpolation's noise can make it far too light.", "These masses can depend strongly on the U, and with the same U two codes differed by a quarter in one of our tests. Real carriers in such a crystal may hop as small polarons, which are left out.", "The remaining notes are on the crystal's structure and ground state.", "In our tests on five chlorides and bromides, the gap in r²SCAN with a U was up to 1.5 eV too narrow. We have tested no fluoride, whose gap may be several eV too narrow.", "r²SCAN+U+rVV10 can choose the wrong magnetic order, or give one to a crystal that really has none."], "caution": "Some of these results are doubtful; see the notes after them.", "structure": {"cell": {"a": 5.161, "b": 11.52, "c": 5.044, "beta": 122.14}, "sites": [["Fe", "4e", 0, 0.0754, 0.25], ["H", "4e", 0, 0.6811, 0.25], ["F", "8f", 0.2239, 0.0527, 0.699], ["F", "8f", 0.2134, 0.3141, 0.7363]], "relaxed_in": "r²SCAN+U+rVV10 (U = 2.5 eV on Fe)", "starting_structure": "a calculated one from the Alexandria database"}, "values": {"electron_mass_mₑ": "over 50", "electron_masses_by_direction_mₑ": {"along b": "over 50", "at 8° from the normal to the bc plane": "over 50", "at 8° from c": "over 50"}, "electron_mass_within_layers_mₑ": "over 50", "electron_density_of_states_mass_mₑ": 41, "effective_density_of_conduction_states_at_300_K_per_cm3": 6.7e+21, "distance_to_the_next_conduction_band_of_its_spin_eV": 0.0, "hole_mass_mₑ": 11, "hole_masses_by_direction_mₑ": {"at 2° from [101]": 5.0, "at 3° from [10−1]": 15, "along b": "over 50"}, "hole_mass_within_layers_mₑ": 7.5, "hole_density_of_states_mass_mₑ": 10, "effective_density_of_valence_states_at_300_K_per_cm3": 8e+20, "distance_to_the_next_valence_band_of_its_spin_eV": 0.01}, "ground_state": {"method": "r²SCAN+U+rVV10", "program": "dft", "energy_above_hull_meV_per_atom": 76, "magnetic_order": "antiferromagnetic"}, "notes_on_the_results": {"notes": ["Electrons: 100 mₑ along b, 140 at 8° from the normal to the bc plane and 370 at 8° from c, with a harmonic mean of 150. Within the layers the mass runs from 130 mₑ at 8° from the normal to the bc plane to 370 at 8° from c, with a harmonic mean of 200. Their density-of-states mass, with all bands and valleys, is 41.5 mₑ. At the edge's own wavevector, the next band of its spin lies 0.05 eV higher. Among the states within 0.1 eV of the edge, that vertical distance falls to zero.", "Holes: 5.00 mₑ at 2° from [101], 15.1 at 3° from [10−1] and 60 along b, with a harmonic mean of 10.6. Within the layers the mass runs from 5.00 mₑ at 2° from [101] to 15.1 at 3° from [10−1], with a harmonic mean of 7.52. Their density-of-states mass, with all bands and valleys, is 10.0 mₑ. At the edge's own wavevector, the next band of its spin lies 0.18 eV lower. Among the states within 0.1 eV of the edge, that vertical distance falls to about 0.01 eV.", "The magnetic cell is twice as large as the crystal's primitive cell. That folds the bands, so the next band can be the same one, brought from another wavevector.", "The remaining notes are on the crystal's structure and ground state.", "The crystal's relaxation moved far from the starting structure."], "on_the_method": {"known_error": "We have no test on magnets or on bands as narrow as its electrons' and holes', whose masses depend strongly on the functional and the U, and whose real carriers often hop as small polarons."}}, "run_times": {"this_property": ["r²SCAN+U+rVV10 single point with band energies, 5 runs (24 atoms, 192 k-points, spin-polarised): from 27 s (bands at 20 k-points) to 78 s (bands at 308 k-points) on 16 vCPUs, summing to 4.5 min.", "BoltzTraP2, band interpolation and Boltzmann transport (24 atoms, 20 bands, 410 irreducible k-points): 19 s on 4 vCPUs (Intel Xeon).", "Together these used 74 vCPU-minutes."]}}